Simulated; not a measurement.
{"formula": "Ca5Te3O14", "space_group": "Cmce", "property": "surface energy and band edges", "of": {"face": "(1 0 1)", "terminations": ["O, with CaO2 at 0.26 Å beneath it as cut", "O, with O at 0.78 Å and O at 0.86 Å beneath it as cut"]}, "method": {"name": "r²SCAN on a slab", "program": "dft"}, "notes": ["The cut parts a slightly buckled plane of atoms, and a face that ends in the whole plane can have very different values.", "The cut breaks 14.3 Ca–O (2.26 to 2.85 Å) and 5.2 Te–O (1.90 to 1.97 Å) bonds per nm², for the two new faces together.", "The slab's two sides differ, so its energy and stress are their means, and any pair of numbers is in the order of the terminations.", "The slab is bare and stoichiometric. A learned potential (PET-OMat) chose its cut.", "The values leave out spin–orbit coupling.", "The remaining notes are on the crystal's structure and ground state.", "The gap in r²SCAN is typically 20 to 30% too narrow, by our tests."], "caution": "Some of these results are doubtful; see the notes after them.", "structure": {"cell": {"a": 10.443, "b": 10.397, "c": 10.477}, "sites": [["Ca", "4a", 0, 0, 0], ["Ca", "8e", 0.25, 0.0178, 0.25], ["Ca", "8f", 0, 0.2457, 0.7738], ["Te", "4b", 0.5, 0, 0], ["Te", "8c", 0.25, 0.25, 0], ["O", "8f", 0, 0.0552, 0.6695], ["O", "16g", 0.1272, 0.1206, 0.4367], ["O", "16g", 0.143, 0.1798, 0.1295], ["O", "16g", 0.165, 0.1317, 0.8879]], "relaxed_in": "r²SCAN", "starting_structure": "a calculated one from the Materials Project", "slab": {"atoms": 220, "thickness_A": 18.5, "surface_cell": {"a": 10.4, "b": 14.79, "gamma": 90.0}}}, "values": {"mean_surface_energy_J_per_m2": null, "ionisation_energy_eV": null, "electron_affinity_eV": null}, "ground_state": {"method": "r²SCAN", "program": "dft", "energy_above_hull_meV_per_atom": 0, "magnetic_order": "none"}, "notes_on_the_results": {"notes": ["As cut, the slab has an electric field inside, from a polar cut or from charge that passes between its sides, and it wasn't relaxed. Another termination of this face needn't have one. Such a field tilts a slab's levels, and makes its energy depend on its thickness. So its figures are unreliable, and none is given as a value."], "on_the_method": {"known_error": "None applies, since it gives no value."}}, "run_times": {"this_property": ["The learned potential PET-OMat, first guess at the structure, which DFT may not use (44 atoms): 12 s on 4 vCPUs (AMD EPYC).", "The learned potential PET-OMat, screening and relaxations of candidate slabs, 5 runs: from 3.0 min (at most 128 atoms, 1 face) to 18 min (at most 200 atoms, 8 faces) on 16 vCPUs (AMD EPYC), summing to 44 min.", "r²SCAN single point, 21 runs: from 21 s (44 atoms, 9 k-points, cell with vacuum) to 21 min (220 atoms, 24 k-points, cell with vacuum) on 16 vCPUs (AMD EPYC), summing to 83 min.", "r²SCAN single point, 4 runs (44 atoms): from 27 s (3×3×3 k-mesh) to 44 s (28 k-points) on 4 vCPUs (AMD EPYC), summing to 2.4 min.", "r²SCAN relaxation in a fixed cell, 6 runs (cell with vacuum): from 47 s (44 atoms, 9 k-points, 11 steps) to 6.0 min (132 atoms, 4 k-points, 20 steps) on 16 vCPUs (AMD EPYC), summing to 14 min.", "r²SCAN single point with band energies, 2 runs (132 atoms, 6 k-points, cell with vacuum): 2.9 min (bands at 14 k-points) and 3.7 min (bands at 17 k-points) on 16 vCPUs (AMD EPYC).", "r²SCAN single point with band energies, 2 runs (44 atoms, bands at 1 k-point): 23 s (16 k-points) and 24 s (3×3×3 k-mesh) on 4 vCPUs (AMD EPYC).", "HSE06 single point with band energies (44 atoms, 3×3×3 k-mesh, bands at 1 k-point): 36 s on 32 vCPUs (AMD EPYC).", "HSE06 single point, 2 runs (88 atoms, 4 k-points, cell with vacuum): 2.5 to 2.6 min each on 16 vCPUs (AMD EPYC).", "Together these used 41 vCPU-hours.", "These runs were for 8 cuts of its faces together."]}}